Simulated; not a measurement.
{"formula": "Ba4Sb2O", "space_group": "I4/mmm", "property": "quasiparticle band gap", "method": {"name": "G₀W₀ from r²SCAN, without phonons or spin–orbit coupling, but for the values that name the coupling", "program": "dft", "known_error": "In our tests on 25 oxides such as SnO₂, CaO and LaAlO₃, G₀W₀ from r²SCAN missed 12 measured band gaps by 0.4 eV on average, either way, and lay 0.3 above 13 edges of absorption."}, "notes": ["For the gap with spin–orbit coupling, each band edge is moved as the coupling moves it in r²SCAN.", "The DFT code gives the quasiparticle levels, and our own scripts extrapolate them in plane waves and k-points and interpolate them onto a denser mesh of k-points.", "Coordinates of k are in the reciprocal axes of the conventional cell."], "structure": {"cell": {"a": 5.247, "c": 18.236}, "sites": [["Ba", "4c", 0, 0.5, 0], ["Ba", "4e", 0, 0, 0.1704], ["Sb", "4e", 0, 0, 0.3623], ["O", "2a", 0, 0, 0]], "relaxed_in": "r²SCAN+rVV10", "starting_structure": "a calculated one from the Materials Project"}, "values": {"band_gap_eV": 1.51, "gap_type": "direct", "valence_top_at": "zone-boundary point k = (0, 0, 1)", "conduction_bottom_at": "zone-boundary point k = (0, 0, 1)", "least_direct_gap_eV": 1.51, "numerical_error_eV": 0.06, "quasiparticle_weight_at_valence_top": 0.76, "quasiparticle_weight_at_conduction_bottom": 0.78, "gap_between_the_same_states_in_r²SCAN_eV": 0.94, "gap_between_the_same_states_with_bare_exchange_eV": 5.5, "band_gap_with_spin_orbit_eV": 1.33, "least_direct_gap_with_spin_orbit_eV": 1.33}, "ground_state": {"method": "r²SCAN+rVV10", "program": "dft", "energy_above_hull_meV_per_atom": 0, "band_gap_eV": 0.91, "band_gap_with_spin_orbit_eV": 0.72, "magnetic_order": "none"}, "notes_on_the_results": {"notes": ["G₀W₀ starts from r²SCAN without rVV10, whose gap on this structure is 0.94 eV.", "On 72 k-points, with the screening and the empty bands cut off at 100 eV, G₀W₀'s gap is an unconverged 1.39 eV. Extrapolating the mesh, from 32 and 72 points, changes that by +0.01 eV. Extrapolating the basis, by runs with harder PAW files and cutoffs of up to 260 eV on a coarser mesh, and by a remainder that is fitted to higher cutoffs in small cells, changes it by +0.11 eV. The numerical error is about ±0.06 eV, mostly from the basis."]}, "run_times": {"this_property": ["G₀W₀@r²SCAN quasiparticle energies with their ground state, 4 runs (7 atoms): from 17 s (2×2×2 k-mesh, 608 bands, 100 eV screening cutoff) to 75 s (2×2×2 k-mesh, 1,252 bands, 165 eV screening cutoff) on 4 vCPUs (AMD EPYC), summing to 2.7 min.", "G₀W₀@r²SCAN quasiparticle energies with their ground state, 2 runs (7 atoms): 28 s (72 k-points, 608 bands, 100 eV screening cutoff) and 66 s (2×2×2 k-mesh, 2,434 bands, 260 eV screening cutoff) on 16 vCPUs (AMD EPYC).", "r²SCAN+rVV10 single point with band energies (7 atoms, 100 k-points, bands at 14 k-points): 11 s on 4 vCPUs (AMD EPYC).", "r²SCAN single point, 2 runs (7 atoms): 7 s (36 k-points) and 10 s (147 k-points) on 4 vCPUs (AMD EPYC).", "r²SCAN single point with band energies, 4 runs (7 atoms, 36 k-points): from 7 s (bands at 12 k-points) to 15 s (bands at 50 k-points) on 4 vCPUs (AMD EPYC), summing to 37 s.", "r²SCAN+SOC single point with band energies (7 atoms, 36 k-points, with a search for the band edges over many further k-points): 9 s on 16 vCPUs (AMD EPYC).", "Together these used 43 vCPU-minutes."]}}